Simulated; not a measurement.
{"formula": "SrSi2B2O8", "space_group": "Pnma", "property": "orbital make-up of the electronic states", "method": {"name": "r²SCAN, with Löwdin's projections of the states", "program": "our DFT code", "known_error": "In our tests on 61 crystals, our DFT code and VASP agreed within 0.05 eV on a centre and 1 point on a share nine times in ten, but another choice of orbitals often changes a share by 10 to 60% of itself, and typically moves a centre by 0.1 eV, or by 0.3 for an early metal's d and 0.7 for a metal's p."}, "notes": ["Our DFT code projects the states on free atoms' orbitals, made orthogonal by Löwdin's method, and our own script averages over energy, so counts and shares are approximate.", "A shell's centre is the mean energy of the middle 80% of its filled states, over all its element's atoms, and its marks are the means around their 10% and 90% points. Its count includes its share of the bonds, so a formally empty shell has one too.", "What a shell has below the lowest energy that is counted, as in the 2s bands of N, O and F, is left out, so its count can be short.", "Energies are from the valence-band top, and states are counted down to −12 eV. A shell may have gaps between its marks, so its centre is a mean and needn't be a level. Weight in a distant band can pull a mark far out, and the centre too.", "The shares of the highest filled and the lowest empty state are means over any states that are degenerate with them. Those within 0.3 eV can differ, since a flatter band nearby can outweigh that state.", "The empty d shell of Sr is projected on for the shares, and not for the counts.", "The d shell of Sr is wide enough to take in part of the neighbours' states, so its weight in the filled states can be too high.", "The remaining notes are on the crystal's structure and ground state.", "The gap in r²SCAN is typically 20 to 30% too narrow, by our tests."], "caution": "Some of these results are doubtful; see the notes after them.", "values": {"filled_shells": {"Si 3p": {"electrons_per_atom": 0.9, "centre_eV": -4.88, "lower_mark_eV": -7.3, "upper_mark_eV": -2.0}, "B 2p": {"electrons_per_atom": 1.1, "centre_eV": -5.56, "lower_mark_eV": -7.5, "upper_mark_eV": -3.1}, "O 2p": {"electrons_per_atom": 5.1, "centre_eV": -2.95, "lower_mark_eV": -7.1, "upper_mark_eV": -0.6}}, "shares_within_0.3_eV_of_the_valence_band_top_percent": {"O 2p": 97, "Sr 4d": 1, "the rest": 1}, "shares_within_0.3_eV_of_the_conduction_band_bottom_percent": {"Sr 4d": 5, "O 2p": 3, "Si 3p": 2, "B 2p": 1, "the rest": 89}, "shares_of_the_highest_filled_state_percent": {"O 2p": 98, "Sr 4d": 1, "the rest": 1}, "shares_of_the_lowest_empty_state_percent": {"Sr 4d": 4, "O 2p": 1, "Si 3p": 1, "the rest": 93}}, "structure": {"cell": {"a": 8.154, "b": 7.93, "c": 8.94}, "sites": [["Sr", "4c", 0.1127, 0.25, 0.0786], ["Si", "8d", 0.0611, 0.059, 0.6914], ["B", "8d", 0.235, 0.0819, 0.4158], ["O", "4c", 0.3048, 0.25, 0.4124], ["O", "4c", 0.4924, 0.25, 0.8268], ["O", "8d", 0.0895, 0.0726, 0.3213], ["O", "8d", 0.1344, 0.0359, 0.8594], ["O", "8d", 0.2007, 0.0176, 0.568]], "relaxed_in": "r²SCAN", "starting_structure": "a measured one from the Crystallography Open Database"}, "ground_state": {"method": "r²SCAN", "program": "our DFT code", "energy_above_hull_meV_per_atom": 0, "magnetic_order": "none"}, "notes_on_the_results": {"notes": ["The rest of the states lies in shells that aren't named, such as most elements' outer s, or in no orbital, as between the atoms. At the conduction-band bottom it is so large that the named shells are a poor description. Most metals' empty p shells aren't projected on, so their neighbours' counts and shares take in part of that weight."]}, "run_times": {"this_property": ["Our DFT code, r²SCAN single point with density of states, 2 runs (52 atoms, 36 k-points, 7×7×7 k-mesh for the density of states): 60 to 67 s each on 16 vCPUs (AMD EPYC).", "Of these, the runs added for the analysis of the shells (methods run: r²SCAN) used 18 vCPU-minutes.", "Of these, the runs added for the analysis of the band edges (methods run: r²SCAN) used 16 vCPU-minutes.", "A calculation may also rest on runs that weren't added for it."]}}